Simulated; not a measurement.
{"conductor": "W (bcc)", "boundary": "Σ9 (114)[1-10] symmetric tilt boundary", "disorientation_deg": 38.9, "guest": "Mo", "series": ["The resistance that guests add to the Σ9 (114)[1-10] symmetric tilt boundary of W (bcc)", "The resistance that Mo adds to conductors' grain boundaries"], "method": "Landauer transmission at zero bias between two semi-infinite perfect crystals, from plane-wave PAW DFT in our DFT code, in r²SCAN, PBEsol, LAK (the meta-GGA of Lebeda, Aschebrock and Kümmel) and PBEsol+SOC (with spin–orbit coupling), all on one structure. The junction's potential comes from a slab of 65 atoms, with about 15 Å or more of each crystal, k-points that span 38 Å or more, a Gaussian smearing of 0.1 eV and no search for lower electronic states. Each crystal's potential comes from a bulk run of its own. The plane waves fade out smoothly around 450 eV in r²SCAN, 330 eV in PBEsol, 570 eV in LAK and 330 eV in PBEsol+SOC. The conductance per area, G, is averaged over the electrons' energies at 300 K, with the atoms at rest, and is summed over 1,520 inequivalent k-points in r²SCAN, which the program refined. With G₁ and G₂ the perfect crystals' ballistic conductances, the specific resistance is 1/G − (1/G₁ + 1/G₂)/2, a formula that takes the arriving electrons' directions to be randomised. 1 fΩ m² is 10⁻¹⁵ Ω m². Those sizes and methods are of the cell with 4.69 guests per nm². The clean boundary has the same cutoffs, in its own repeat.", "structure_found_by": "The clean boundary is flat, ordered and at 0 K. 4,197 trials on interatomic potentials, ranked by the learned potential PET-MAD, proposed its forms. r²SCAN relaxed the best in a periodic bicrystal, whose boundaries are about 13 Å apart, and this is the lowest that ended soundly, or the simplest that ties with it. It was then set between two perfect crystals at r²SCAN's lattice, which were held at the offset of that bicrystal's grains, and r²SCAN relaxed the 19 Å between them again, in a slab with about 7 Å or more of each. At 1.17 guests per nm², a learned potential proposed the guest's sites, r²SCAN relaxed 8 of them, and the lowest sound one was taken. Each denser cell starts from that site in a smaller repeat, with no new search, so it needn't be the lowest form at its coverage, and whether it would form wasn't calculated. Every cell was relaxed as a bicrystal with guests at one of its two boundaries, whose grains could part and slide, and then between perfect crystals as the clean one was. The guests are an ordered array, and not a random one. The dilute guest had no moment over 0.1 μB, so no cell has spin.", "tests": "On 15 ordered grain boundaries in 11 conductors, 25 Å of each crystal in the slab changed the resistance by at most 0.5%. Relaxing a region about 10 Å thicker around each of those boundaries changed its resistance by at most 2%. As a second code, SIESTA with TBtrans repeated 200 of our smaller ordered boundaries in PBEsol, on the same structures and by the same formula. Of those, 95 had a guest, and 183 were drawn at random. It gave no result on 2 more. Our DFT code's whole resistance differed from SIESTA's by a median 1.3%, and by at most 20%. In seven null tests, in which the guest was the host's own atom in a shaken supercell, the resistance came within 1.5% of the clean boundary's, and our margin for a real change is twice that. Without the refined run, what the guests add in the main method moved by a median 0.2% of the clean boundary's resistance, and by at most 3%, in 51 cells of 19 cases. A null test at copper's coherent twin was then 3.6% off, so without that run the margin is 7% at a boundary that reflects under a tenth.", "lab_check": "We found no usable measurement of what a known amount of an impurity adds to a boundary's resistance. On elemental metals' clean boundaries this method missed its lab check, as in earlier studies, since real polycrystals resisted up to several times as much.", "the_dilute_site": {"about": "In r²SCAN, PBEsol and RPBE, on r²SCAN's structures, scaled to each method's lattice, at a fixed length and at 0 K. A negative energy favours the boundary over the guest's lowest site in the bulk. In 20 tests, twice the area moved such an energy by about 0.04 eV on average (3 to 6% of the mean size), and by 0.2 eV at most. The lab check above isn't of these energies.", "sort": "in place of W", "distance_from_the_boundary's_plane_A": 0.37, "segregation_energy_eV": {"r²SCAN": -0.2, "PBEsol": -0.16, "RPBE": -0.18}}, "by_coverage": [{"guests_per_nm2": 1.17, "guests'_spacing_along_their_rows_and_between_those_A": [9.0, 9.5], "doubts": ["Some of these results are doubtful; see the notes after them."], "results": {"r²SCAN": {"specific_resistance_fOhm_m2": 1.32, "conductance_per_fOhm_m2": 0.4047, "perfect_crystal's_ballistic_conductance_per_fOhm_m2": 0.87, "percent_of_channels_reflected": 53.5, "program's_estimate_of_the_k_sum's_error_in_the_conductance_percent": 0.8}, "PBEsol": {"specific_resistance_fOhm_m2": 1.22, "conductance_per_fOhm_m2": 0.4401, "perfect_crystal's_ballistic_conductance_per_fOhm_m2": 0.953, "percent_of_channels_reflected": 53.8, "program's_estimate_of_the_k_sum's_error_in_the_conductance_percent": 0.8}, "LAK": {"specific_resistance_fOhm_m2": 1.55, "conductance_per_fOhm_m2": 0.3505, "perfect_crystal's_ballistic_conductance_per_fOhm_m2": 0.765, "percent_of_channels_reflected": 54.2, "program's_estimate_of_the_k_sum's_error_in_the_conductance_percent": 0.8}, "PBEsol+SOC": {"specific_resistance_fOhm_m2": 1.58, "conductance_per_fOhm_m2": 0.3546, "perfect_crystal's_ballistic_conductance_per_fOhm_m2": 0.807, "percent_of_channels_reflected": 56.0, "program's_estimate_of_the_k_sum's_error_in_the_conductance_percent": 0.9}}, "clean_boundary's_specific_resistance_fOhm_m2": {"r²SCAN": 1.32, "PBEsol": 1.22, "LAK": 1.54, "PBEsol+SOC": 1.6}, "added_resistance_fOhm_m2": {"r²SCAN": 0.0, "PBEsol": 0.0, "LAK": 0.0, "PBEsol+SOC": -0.02}, "added_as_percent_of_the_clean": {"r²SCAN": 0, "PBEsol": 0, "LAK": 0, "PBEsol+SOC": -1}, "agreement": "The change is within our margin of 3% in every method.", "in_r²SCAN": {"guest's_neighbours_within_1.25_times_its_shortest_bonds_A": {"W": [2.66, 2.85, 2.9, 2.9, 2.98, 3.09, 3.09, 3.18, 3.28, 3.28, 3.31, 3.31, 3.4, 3.41]}, "widening_over_the_clean_boundary_A": 0.0, "grains'_slide_from_the_start_A": 0.0, "largest_change_in_a_distance_under_3.5_A_from_the_start_A": 0.02, "guest's_Bader_charge_e": 0.42}, "notes_on_the_results": {"doubts": ["In r²SCAN and PBEsol and LAK and PBEsol+SOC this cell or the clean one lacks the second, refined self-consistent run, so their difference is less sure.", "In the transmission's longer slab r²SCAN leaves a force of 0.11 eV/Å on a relaxed atom."]}}, {"guests_per_nm2": 2.35, "guests'_spacing_along_their_rows_and_between_those_A": [5.3, 8.1], "doubts": ["Some of these results are doubtful; see the notes after them."], "results": {"r²SCAN": {"specific_resistance_fOhm_m2": 1.33, "conductance_per_fOhm_m2": 0.4036, "perfect_crystal's_ballistic_conductance_per_fOhm_m2": 0.87, "percent_of_channels_reflected": 53.6, "program's_estimate_of_the_k_sum's_error_in_the_conductance_percent": 0.7}, "PBEsol": {"specific_resistance_fOhm_m2": 1.24, "conductance_per_fOhm_m2": 0.4374, "perfect_crystal's_ballistic_conductance_per_fOhm_m2": 0.952, "percent_of_channels_reflected": 54.1, "program's_estimate_of_the_k_sum's_error_in_the_conductance_percent": 0.7}, "LAK": {"specific_resistance_fOhm_m2": 1.55, "conductance_per_fOhm_m2": 0.3505, "perfect_crystal's_ballistic_conductance_per_fOhm_m2": 0.766, "percent_of_channels_reflected": 54.2, "program's_estimate_of_the_k_sum's_error_in_the_conductance_percent": 0.6}, "PBEsol+SOC": {"specific_resistance_fOhm_m2": 1.57, "conductance_per_fOhm_m2": 0.3565, "perfect_crystal's_ballistic_conductance_per_fOhm_m2": 0.808, "percent_of_channels_reflected": 55.9, "program's_estimate_of_the_k_sum's_error_in_the_conductance_percent": 0.8}}, "clean_boundary's_specific_resistance_fOhm_m2": {"r²SCAN": 1.32, "PBEsol": 1.22, "LAK": 1.54, "PBEsol+SOC": 1.6}, "added_resistance_fOhm_m2": {"r²SCAN": 0.0, "PBEsol": 0.01, "LAK": 0.0, "PBEsol+SOC": -0.03}, "added_as_percent_of_the_clean": {"r²SCAN": 0, "PBEsol": 1, "LAK": 0, "PBEsol+SOC": -2}, "agreement": "The change is within our margin of 3% in every method.", "in_r²SCAN": {"guest's_neighbours_within_1.25_times_its_shortest_bonds_A": {"W": [2.65, 2.85, 2.89, 2.9, 2.98, 3.09, 3.1, 3.18, 3.28, 3.29, 3.3, 3.31, 3.4, 3.41]}, "widening_over_the_clean_boundary_A": 0.0, "grains'_slide_from_the_start_A": 0.0, "largest_change_in_a_distance_under_3.5_A_from_the_start_A": 0.05, "guest's_Bader_charge_e": 0.42}, "notes_on_the_results": {"doubts": ["In r²SCAN and PBEsol and LAK and PBEsol+SOC this cell or the clean one lacks the second, refined self-consistent run, so their difference is less sure.", "In the transmission's longer slab r²SCAN leaves a force of 0.11 eV/Å on a relaxed atom."]}}, {"guests_per_nm2": 4.69, "guests'_spacing_along_their_rows_and_between_those_A": [4.5, 4.8], "doubts": ["Some of these results are doubtful; see the notes after them."], "results": {"r²SCAN": {"specific_resistance_fOhm_m2": 1.36, "conductance_per_fOhm_m2": 0.3986, "perfect_crystal's_ballistic_conductance_per_fOhm_m2": 0.87, "percent_of_channels_reflected": 54.2, "program's_estimate_of_the_k_sum's_error_in_the_conductance_percent": 0.6}, "PBEsol": {"specific_resistance_fOhm_m2": 1.26, "conductance_per_fOhm_m2": 0.4325, "perfect_crystal's_ballistic_conductance_per_fOhm_m2": 0.952, "percent_of_channels_reflected": 54.6, "program's_estimate_of_the_k_sum's_error_in_the_conductance_percent": 0.7}, "LAK": {"specific_resistance_fOhm_m2": 1.58, "conductance_per_fOhm_m2": 0.3462, "perfect_crystal's_ballistic_conductance_per_fOhm_m2": 0.764, "percent_of_channels_reflected": 54.7, "program's_estimate_of_the_k_sum's_error_in_the_conductance_percent": 0.7}, "PBEsol+SOC": {"specific_resistance_fOhm_m2": 1.57, "conductance_per_fOhm_m2": 0.3559, "perfect_crystal's_ballistic_conductance_per_fOhm_m2": 0.808, "percent_of_channels_reflected": 55.9, "program's_estimate_of_the_k_sum's_error_in_the_conductance_percent": 0.7}}, "clean_boundary's_specific_resistance_fOhm_m2": {"r²SCAN": 1.32, "PBEsol": 1.22, "LAK": 1.54, "PBEsol+SOC": 1.6}, "added_resistance_fOhm_m2": {"r²SCAN": 0.04, "PBEsol": 0.04, "LAK": 0.04, "PBEsol+SOC": -0.03}, "added_as_percent_of_the_clean": {"r²SCAN": 3, "PBEsol": 3, "LAK": 2, "PBEsol+SOC": -2}, "agreement": "The change is within our margin of 3% in every method.", "in_r²SCAN": {"guest's_neighbours_within_1.25_times_its_shortest_bonds_A": {"W": [2.65, 2.85, 2.89, 2.89, 2.98, 3.1, 3.1, 3.19, 3.28, 3.28, 3.31, 3.31, 3.4, 3.41]}, "widening_over_the_clean_boundary_A": 0.01, "grains'_slide_from_the_start_A": 0.01, "largest_change_in_a_distance_under_3.5_A_from_the_start_A": 0.03, "guest's_Bader_charge_e": 0.42}, "notes_on_the_results": {"doubts": ["In r²SCAN and PBEsol and LAK and PBEsol+SOC this cell or the clean one lacks the second, refined self-consistent run, so their difference is less sure.", "In the transmission's longer slab r²SCAN leaves a force of 0.10 eV/Å on a relaxed atom."]}}], "the_boundary": {"about": "In r²SCAN, for the clean boundary in the periodic bicrystal. A bond joins atoms within 3.83 Å. An atom is disturbed if its neighbours lie, as a root mean square, over a tenth of the shortest bond from their places in either grain.", "lattice_constants_A": [3.169, 3.169, 3.169], "energy_J_m2": 2.654, "excess_volume_A3_per_A2": 0.35, "repeat's_area_A2": 21.3, "the_boundary's_plane_is": "no mirror or glide plane", "disturbed_atoms_per_nm2": 28.2, "net_bonds_missing_per_nm2": 14.1, "shortest_distances_A": {"bicrystal": {"W–W": 2.59}, "bulk": {"W–W": 2.74}}}, "structure_at_4.69_guests_per_nm2": {"guest's_place_among_the_atoms_between_counted_from_0": 13, "repeat_in_the_plane_A": [[4.4816, 0.0, 0.0], [-2.2408, 4.7535, 0.0]], "lower_crystal": {"fills_the_heights_below_A": 3.234, "vectors_A": [[-4.4816, 0.0, 0.0], [-2.2408, -4.7535, 0.0], [2.2408, 2.1127, 0.7469]], "atoms_A": [["W", 1.12, 2.421, 6.595]]}, "atoms_between_A": [["W", 1.12, 3.476, 3.605], ["W", 1.12, 0.834, 4.353], ["W", -1.121, 2.95, 5.101], ["W", 3.361, 0.311, 5.843], ["W", 1.12, 2.42, 6.605], ["W", -1.121, 4.532, 7.34], ["W", 3.361, 1.895, 8.085], ["W", 1.12, 4.019, 8.822], ["W", 1.12, 1.355, 9.592], ["W", -1.121, 3.486, 10.347], ["W", 3.361, 0.786, 11.029], ["W", 1.12, 2.958, 11.74], ["W", 3.36, 2.358, 13.106], ["Mo", 1.119, 0.237, 13.402], ["W", 1.119, 2.862, 14.504], ["W", 3.36, 0.708, 15.169], ["W", -1.121, 3.396, 15.924], ["W", 1.119, 1.265, 16.653], ["W", 1.119, 3.928, 17.419], ["W", 3.36, 1.804, 18.147], ["W", -1.121, 4.446, 18.907], ["W", 1.119, 2.328, 19.639], ["W", 3.36, 0.219, 20.403], ["W", -1.121, 2.855, 21.142], ["W", 1.119, 0.744, 21.896]], "upper_crystal": {"fills_the_heights_above_A": 22.262, "vectors_A": [[4.4816, 0.0, 0.0], [2.2408, 4.7535, 0.0], [-2.2408, -2.1127, 0.7469]], "atoms_A": [["W", 1.119, 2.329, 19.648]]}}, "run_times": ["r²SCAN relaxation between two leads, in our DFT code, 2 runs (43 atoms): 42 to 94 s each on 16 vCPUs (AMD EPYC).", "r²SCAN relaxation of a bicrystal and its third vector, in our DFT code, 2 runs (136 atoms): 104 to 427 s each on 32 vCPUs (Intel Xeon).", "r²SCAN relaxation between two leads, in our DFT code, 2 runs (86 to 172 atoms): 105 to 233 s each on 32 vCPUs (AMD EPYC).", "r²SCAN transmission in our DFT code, 2 runs (130 to 260 atoms): 5,789 to 12,158 s each on 32 vCPUs (Intel Xeon).", "PBEsol transmission in our DFT code, 2 runs (130 to 260 atoms): 4,416 to 4,965 s each on 32 vCPUs (AMD EPYC, Intel Xeon).", "LAK transmission in our DFT code, 2 runs (130 to 260 atoms): 2,626 to 21,141 s each on 32 vCPUs (AMD EPYC).", "PBEsol+SOC transmission in our DFT code, 2 runs (130 to 260 atoms): 901 to 1,797 s each on one H100.", "r²SCAN transmission in our DFT code, 2 runs (65 atoms): 675 to 1,231 s each on 16 vCPUs (AMD EPYC).", "PBEsol transmission in our DFT code, 2 runs (65 atoms): 1,255 to 1,650 s each on 16 vCPUs (AMD EPYC, Intel Xeon Platinum 8375C).", "LAK transmission in our DFT code, 2 runs (65 atoms): 1,483 to 1,967 s each on 16 vCPUs (AMD EPYC, Intel Xeon).", "PBEsol+SOC transmission in our DFT code, 2 runs (65 atoms): 4,596 to 9,990 s each on 32 vCPUs (Intel Xeon).", "r²SCAN relaxation of a bicrystal and its third vector, in our DFT code, 4 runs (34 to 68 atoms): 67 to 110 s each on 16 vCPUs (AMD EPYC, Intel Xeon, Intel Xeon 6975P-C)."]}